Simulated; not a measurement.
{"formula": "SrMg2Ir2", "space_group": "I4/mmm", "property": "Bader charges", "method": {"name": "r²SCAN, with Bader's analysis of the density", "program": "our DFT code", "known_error": "In our tests on over 100 crystals, our DFT code's and VASP's mean charges of an element differed by 0.01 e in the median, and by about 0.3 e at most, in perchlorates, where our DFT code's match a calculation with all the electrons."}, "notes": ["A Bader charge is not an oxidation state: in a salt it's usually smaller, and in an alloy it also counts how the atoms share the space.", "Our own script averages the atoms' charges, and gives any maximum of the density on a bond between two like atoms of a non-metal or metalloid to those atoms.", "Electrons between the atoms, as in an electride, count as an atom's unless the density has a maximum there.", "The values leave out spin–orbit coupling."], "caution": "The crystal's structure or ground state is in some doubt; see the notes after the results.", "structure": {"cell": {"a": 4.397, "c": 10.942}, "sites": [["Sr", "2a", 0, 0, 0], ["Mg", "4d", 0, 0.5, 0.25], ["Ir", "4e", 0, 0, 0.3893]], "relaxed_in": "r²SCAN", "starting_structure": "a calculated one from the Open Quantum Materials Database"}, "values": {"mean_charges_e": {"Sr": 1.39, "Mg": 1.5, "Ir": -2.2}, "mean_basin_volumes_Å3": {"Sr": 18.7, "Mg": 6.5, "Ir": 37.0}}, "ground_state": {"method": "r²SCAN", "program": "our DFT code", "energy_above_hull_meV_per_atom": 75, "magnetic_order": "none"}, "notes_on_the_results": {"notes": ["The remaining notes are on the crystal's structure and ground state.", "The ground state's bands, in r²SCAN, touch or overlap only slightly, and that functional can close a real gap.", "Spin–orbit coupling takes the ground state's density of states at the Fermi level from 0.17 to 0.25 per eV per atom."]}, "run_times": {"this_property": ["Our DFT code, r²SCAN single point with Bader charges (5 atoms, 864 k-points): 11 s on 4 vCPUs (AMD EPYC)."]}}